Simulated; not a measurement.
{"title": "Selective deposition: binding and first reactions of BuSH [butanethiol] on methylated amorphous SiO₂ (a model of SiOCH), with 2.8 Si–CH₃ and 1.4 OH per nm²", "notation": "A star marks what is bound to the surface.", "series": [{"series": "Selective deposition: BuSH [butanethiol] on each surface", "what_changes": "the surface"}, {"series": "Selective deposition: each inhibitor on methylated amorphous SiO₂ (a model of SiOCH), with 2.8 Si–CH₃ and 1.4 OH per nm²", "what_changes": "the inhibitor"}], "method": {"slab": "The slab was cut from a glass that the learned potential PET-MAD-S 1.6 quenched from the melt, and that r²SCAN+rVV10 relaxed to zero stress. Its lower part is held, and the cut bonds there are capped with H or OH. That potential chose which silanols to condense, and CH₃ then took the place of four of the six OH that were left. One OH lies in the open, and the other is sheltered, on a Si that also bears a CH₃. r²SCAN+rVV10 relaxed that, and found none of a learned potential's annealed forms lower. For this record DFT relaxed all but the 34 held atoms of the slab's 109 (Si₂₉C₄H₂₀O₅₆), in a periodic cell of 12.05 by 12.04 Å at 91° (1.45 nm²) that is 32.5 Å high.", "dft": "Plane-wave PAW DFT, with a cutoff of 540 eV (around which the plane waves fade out), the Γ point alone, Gaussian smearing of 0.01 eV and a dipole correction. Each gas is one molecule in a box, at the same cutoff. Structures were converged on r²SCAN+rVV10's own forces, to 0.03 eV/Å unless a doubt says otherwise, by our optimiser, in which a learned potential only chooses the next point. Each energy is then a single point with a search for lower electronic states, magnetic ones included. The values in HSE06-D3(BJ), optB88-vdW, rev-vdW-DF2 and ωB97M-V are such single points on r²SCAN+rVV10's structures, and not those methods' own minima or saddles.", "search_for_poses": "Poses of the whole molecule were proposed by the learned potential PET-MAD-S 1.6.0 and another learned potential, from 240 starts and by brief heating. DFT relaxed 7 of the lowest. The bound state is the lowest that stayed whole, of those and of the reactions' own starts, and a lower one may exist.", "search_for_reactions": "The sorts of reaction were chosen by rule, from the molecule's groups and the face's sites. Each was searched with the potential PET-MAD (PET-MAD-S 1.6, learned from r²SCAN without spin), with D3(BJ) added, from many docked starts at a few sites of each kind and from the lowest poses, by climbing from half-made bonds and by driving them. A second search with a learned potential proposed further paths. DFT followed the likeliest paths of the likeliest sorts, going by their tops and by how firmly their products are held. A product is its own path's, and a lower one may lie at another site. A saddle has a negative curvature in DFT, and was followed down on both sides. No barrier was searched for between the gas, the bound state and a path's own start. A lower path, or another reaction altogether, may exist.", "warnings": "The optimiser's points go through the program's interface for dynamics, which can warn of a trajectory's energy whenever the search jumps to an unrelated structure. A real change of electronic state at a given structure shows against its single point, and is then listed as a doubt.", "states": "All of these are r²SCAN+rVV10's, unless a key names another method. An atom's number is its place in the cell, and a bonded neighbour is any atom within about 1.3 times the sum of the covalent radii, which at a saddle can be a mere contact. Energies count from the surface before the step, with any arriving gas far away. An imaginary wavenumber is from DFT's curvature along a direction that the optimiser's model gave, so its size is a lower limit. A slab's gap and edges are those of the whole thin slab at its k-points, surface states and underside included, so they aren't the material's own. Where a molecule has no bound empty level, its LUMO is a state of its box. The dipole is the whole cell's, and is positive where its positive end is on top. Lists of vibrations hold the other atoms still, and so can give a smaller imaginary one. Positions are those of the molecule and the atoms that hold it, with the vacuum along +z."}, "known_errors": ["This method's transition states missed our check against measurements: r²SCAN+rVV10 put 18 of 19, mostly of small molecules on silicon and metals, lower against the gas than experiments do, and was off by 0.38 eV on average (76% of their mean size, or 3.7 decades in a rate at 250 °C), and rev-vdW-DF2 by 0.30 eV (59%). A second check judged r²SCAN+rVV10's mean errors by pass marks that we fixed beforehand. Its measurements are mostly of small molecules, and its desorptions mostly of weakly bound ones, near 200 K. The 55 free-energy barriers to desorption from metals were 22% off, mostly too high, which passes, but is no better than guessing one value for all (rev-vdW-DF2 was 30% off, mostly too low, and misses). Without Au and Ag r²SCAN+rVV10's error is 32%, which would miss. The 31 on bare oxides and graphite were 18% off, which passes (rev-vdW-DF2 was 29% off, and misses). The 20 prefactors of desorption were 1.5 decades off, mostly too high, which only just passes, but is no better than guessing one value for all. The 16 free-energy barriers to a first reaction on metals were 26% off, mostly too low, which misses (rev-vdW-DF2 was 26% off, mostly too low, and misses). The 14 free-energy barriers to a layer's decomposition on metals were 51% off, mostly too high, which misses, and is no better than guessing one value for all (rev-vdW-DF2 was 50% off, and misses). The worst was four times too high, in a perfect layer that left its fragments no free site, and 3 more layers gave no value. The 10 chances that a precursor reacts at a collision were 4.2 decades off, too high in 8, which misses, and is no better than guessing one value for all (rev-vdW-DF2 was 4.0 decades off, too high in 8, and misses). About half of those references are our estimates from the dose that saturates a face, whereas the calculation is for its best site. The 12 chances that H₂ or CH₄ reacts at a collision with a metal were 1.6 decades off, too high in 12, which passes (rev-vdW-DF2 was 1.0 decades off, too high in 10, and passes). The 43 full layers' densities were 27% off, which misses. On metals the outcome was right for 42 of 43 molecules that react on heating, and 18 of 27 that leave whole, which misses. Another 5 of its slowest cases hadn't ended. No rate was checked for a precursor of Mo, Ru or Hf, on a native oxide, or for any precursor on a layer.", "In r²SCAN+rVV10, 39 bound states moved by 0.02 eV on average (1% of the binding), and by 0.2 eV at most. The tops of 34 fastest reactions moved by 0.11 eV (11% of the barrier): four were lower by 0.1 to 0.5 eV, and three were higher, the worst by 0.8 and 1.2 eV. Once a slower reaction's top fell by 0.5 eV, which made it the fastest. Both searches share their potentials and their rules for sites, so they can miss the same path.", "Outside the rates, energies are electronic ones, extrapolated to no smearing, with no zero-point, thermal or entropy terms and no spin–orbit coupling. They hold for this slab and coverage, and the slab's size wasn't varied for this case.", "The face is one ideal slab, without steps, defects or impurities other than any that its description names, and it carries one such molecule in each cell.", "These are calculated steps on ideal slabs, and no forecast of whether or where a film grows, even where the methods agree. A rule that we built on such steps called 22 of 50 published cases of selective deposition rightly (44%), where always saying “no selectivity” gets 25.", "The SiOCH slab may not be in its lowest form. "], "doubts": ["This is one patch of 1.5 nm² of one glass, whose sites differ from each other and from other patches'. It has strained small rings, and hollows about 5 Å deep. Its methyls are all on top, where a real low-k film also has them inside, and often pores."], "binding": {"value": {"quantity": "adsorption energy, which is negative where it binds. With its sign turned it's the barrier to desorption, if none lies in the way of adsorption", "eV": {"r²SCAN+rVV10": -0.76, "HSE06-D3(BJ)": -0.87, "optB88-vdW": -0.96, "rev-vdW-DF2": -0.75, "ωB97M-V": -0.77}, "agreement": "The slab's 5 methods with dispersion agree on the sign, and span 0.21 eV, or 28% of r²SCAN+rVV10's value."}, "relaxed_poses_above_the_lowest_in_r²SCAN+rVV10_eV": "0.00, 0.00, 0.00, 0.01, 0.02, 0.17, 0.18. These are the relaxations' own energies, before any search for a lower magnetic state.", "held_by": "1 hydrogen bond between its S and the face's H and 1 hydrogen bond between its H and the face's O", "shortest_distances_Å": {"its S to the face's H": 2.22, "its H to the face's O": 2.27}, "states": {"the surface alone": {"bonded_neighbours_Å": {"O73": "Si75 1.61, Si67 1.63", "H107": "O106 0.96"}, "bader_charges_e": {"O73": -1.67, "H107": 0.61}, "gap_eV": {"r²SCAN+rVV10": 6.29, "HSE06-D3(BJ)": 7.33}, "band_edges_from_the_vacuum_eV": {"r²SCAN+rVV10": {"highest_filled": -7.73, "lowest_empty": -1.43}, "HSE06-D3(BJ)": {"highest_filled": -8.57, "lowest_empty": -1.24}}, "dipole_e_Å": -0.13}, "the free molecule": {"bonded_neighbours_Å": {"S114": "H124 1.34, C113 1.82", "H124": "S114 1.34"}, "bader_charges_e": {"S114": 0.0, "H124": -0.06}, "homo_lumo_gap_eV": {"r²SCAN+rVV10": 5.37, "HSE06-D3(BJ)": 5.76}}, "the bound molecule": {"bonded_neighbours_Å": {"O73": "Si75 1.62, Si67 1.63", "H107": "O106 0.98", "S114": "H124 1.34, C113 1.83", "H124": "S114 1.34"}, "bader_charges_e": {"O73": -1.68, "H107": 0.62, "S114": -0.05, "H124": 0.01, "sum over the atoms from the gas": 0.06}, "gap_eV": {"r²SCAN+rVV10": 4.81, "HSE06-D3(BJ)": 5.61}, "dipole_e_Å": -0.12}}, "vibrations": {"method": "r²SCAN+rVV10, harmonic, with imaginary wavenumbers written as negative", "moving_atoms": "C4H10S", "zero_point_energy_less_the_reactants_eV": 0.04, "wavenumbers_per_cm": [3103, 3091, 3088, 3060, 3037, 3026, 3019, 3014, 2992, 2666, 1501, 1487, 1486, 1473, 1461, 1394, 1376, 1335, 1327, 1308, 1254, 1232, 1136, 1108, 1065, 1027, 958, 902, 861, 764, 732, 708, 399, 374, 334, 259, 169, 140, 125, 89, 82, 69, 50, 38, 24]}, "positions_Å": "Si67 15.59 -1.77 13.94; O73 14.51 -2.56 14.88; Si75 13.37 -3.57 14.34; O106 11.13 0.93 15.88; H107 11.72 0.25 16.27; C110 15.69 3.36 15.26; C111 15.36 2.69 16.59; C112 14.57 1.41 16.40; C113 14.20 0.77 17.73; S114 13.18 -0.74 17.60; H115 16.30 2.70 14.64; H116 14.78 3.58 14.71; H117 16.24 4.29 15.40; H118 14.79 3.39 17.22; H119 16.28 2.47 17.14; H120 13.65 1.62 15.84; H121 15.16 0.70 15.81; H122 13.59 1.45 18.34; H123 15.10 0.52 18.31; H124 14.00 -1.42 16.77"}, "reactions": [{"sort": "condensation of its S–H with the face's O–H group", "equation": "OH* + BuSH → SBu* + H₂O", "reacting_bonds": {"where_the_path's_search_began": "in place of an OH bonded to one Si, with the molecule's hydrogen going straight to the OH", "bonds_to_form": ["H124–O106", "Si71–S114"], "bonds_to_break": ["S114–H124", "Si71–O106"]}, "outcome": "One saddle was found on the path.", "values": [{"quantity": "barrier, from the bound molecule to the highest saddle", "eV": {"r²SCAN+rVV10": 1.68, "HSE06-D3(BJ)": 1.77, "optB88-vdW": 1.78, "rev-vdW-DF2": 1.66, "ωB97M-V": 1.82}, "agreement": "The slab's 5 methods with dispersion span 0.16 eV, or 10% of r²SCAN+rVV10's value."}, {"quantity": "energy of the highest saddle, from the reactants apart", "eV": {"r²SCAN+rVV10": 0.92, "HSE06-D3(BJ)": 0.89, "optB88-vdW": 0.81, "rev-vdW-DF2": 0.91, "ωB97M-V": 1.05}, "agreement": "The slab's 5 methods with dispersion agree on the sign, and span 0.24 eV, or 26% of r²SCAN+rVV10's value."}, {"quantity": "reaction energy with all the products on the surface, from the reactants apart", "eV": {"r²SCAN+rVV10": -0.02, "HSE06-D3(BJ)": -0.13, "optB88-vdW": -0.17, "rev-vdW-DF2": -0.01, "ωB97M-V": -0.04}, "agreement": "The slab's 5 methods with dispersion agree on the sign, and span 0.16 eV."}, {"quantity": "reaction energy with the by-product in the gas, from the reactants apart", "eV": {"r²SCAN+rVV10": 0.29, "HSE06-D3(BJ)": 0.13, "optB88-vdW": 0.14, "rev-vdW-DF2": 0.25, "ωB97M-V": 0.24}, "agreement": "The slab's 5 methods with dispersion agree on the sign, and span 0.16 eV, or 55% of r²SCAN+rVV10's value."}, {"quantity": "desorption energy of the by-product, which includes the surface's relaxation afterwards, with no barrier searched for", "eV": {"r²SCAN+rVV10": 0.32, "HSE06-D3(BJ)": 0.26, "optB88-vdW": 0.31, "rev-vdW-DF2": 0.26, "ωB97M-V": 0.28}, "agreement": "The slab's 5 methods with dispersion agree on the sign, and span 0.06 eV, or 19% of r²SCAN+rVV10's value."}], "states": [{"state": "the path's start", "is": "a minimum", "energy_eV": -0.56, "lengths_Å": {"H124–O106": 3.6, "Si71–S114": 3.98, "S114–H124": 1.34, "Si71–O106": 1.61}, "bonded_neighbours_Å": {"Si71": "O106 1.61, O78 1.62, O65 1.62, O66 1.65", "O106": "H107 0.98, Si71 1.61", "S114": "H124 1.34, C113 1.83", "H124": "S114 1.34"}, "bader_charges_e": {"Si71": 3.35, "O106": -1.47, "S114": -0.03, "H124": -0.04, "sum over the atoms from the gas": 0.05}, "gap_eV": {"r²SCAN+rVV10": 5.13, "HSE06-D3(BJ)": 5.91}, "dipole_e_Å": 0.12}, {"state": "the saddle", "is": "a saddle", "energy_eV": 0.92, "lengths_Å": {"H124–O106": 1.11, "Si71–S114": 2.4, "S114–H124": 1.76, "Si71–O106": 1.8}, "angles_deg": {"S114–H124–O106": 128, "Si71–O106–H124": 94, "H124–S114–Si71": 61, "O106–Si71–S114": 75}, "imaginary_wavenumber_per_cm": 568, "bonded_neighbours_Å": {"Si71": "O78 1.63, O66 1.66, O65 1.67, O106 1.80, S114 2.40", "O106": "H107 0.97, H124 1.11, Si71 1.80", "S114": "C113 1.83, Si71 2.40", "H124": "O106 1.11"}, "bader_charges_e": {"Si71": 3.27, "O106": -1.33, "S114": -0.62, "H124": 0.54}, "gap_eV": {"r²SCAN+rVV10": 4.7, "HSE06-D3(BJ)": 5.41}, "dipole_e_Å": 0.01}, {"state": "the path's end", "is": "a minimum", "energy_eV": -0.02, "lengths_Å": {"H124–O106": 0.97, "Si71–S114": 2.1, "S114–H124": 2.56, "Si71–O106": 4.27}, "bonded_neighbours_Å": {"Si71": "O78 1.61, O65 1.63, O66 1.65, S114 2.10", "O106": "H107 0.96, H124 0.97", "S114": "C113 1.85, Si71 2.10", "H124": "O106 0.97"}, "bader_charges_e": {"Si71": 3.23, "O106": -1.17, "S114": -0.82, "H124": 0.57}, "gap_eV": {"r²SCAN+rVV10": 4.84, "HSE06-D3(BJ)": 5.63}, "dipole_e_Å": -0.23}, {"state": "the surface after the step", "is": "a minimum", "lengths_Å": {"Si71–S114": 2.09}, "bonded_neighbours_Å": {"Si71": "O78 1.61, O65 1.62, O66 1.65, S114 2.09", "S114": "C113 1.84, Si71 2.09"}, "bader_charges_e": {"Si71": 3.24, "S114": -0.8}, "gap_eV": {"r²SCAN+rVV10": 4.72, "HSE06-D3(BJ)": 5.5}, "band_edges_from_the_vacuum_eV": {"r²SCAN+rVV10": {"highest_filled": -6.13, "lowest_empty": -1.41}, "HSE06-D3(BJ)": {"highest_filled": -6.69, "lowest_empty": -1.2}}, "dipole_e_Å": -0.14}, {"state": "the leaving gas", "is": "a molecule of H₂O", "lengths_Å": {"H124–O106": 0.96}, "bonded_neighbours_Å": {"O106": "H124 0.96, H107 0.96", "H124": "O106 0.96"}, "bader_charges_e": {"O106": -1.14, "H124": 0.57}, "homo_lumo_gap_eV": {"r²SCAN+rVV10": 7.22, "HSE06-D3(BJ)": 7.97}}], "vibrations_at_its_top": {"method": "r²SCAN+rVV10, harmonic, with imaginary wavenumbers written as negative", "moving_atoms": "C4H11OSSi", "zero_point_energy_less_the_reactants_eV": 0.0, "wavenumbers_per_cm": [3695, 3108, 3098, 3081, 3051, 3044, 3038, 3015, 3010, 2997, 1897, 1500, 1490, 1478, 1469, 1462, 1398, 1371, 1370, 1320, 1299, 1244, 1201, 1148, 1112, 1083, 1066, 980, 934, 883, 848, 815, 802, 752, 677, 667, 541, 523, 473, 413, 376, 339, 285, 281, 210, 166, 144, 132, 109, 69, 66, 57, 29, -559]}, "positions_Å": {"the saddle": "O65 10.74 1.70 13.43; O66 10.63 -0.81 13.94; Si71 10.29 0.65 14.65; O78 8.80 1.28 14.85; O106 11.67 1.31 15.61; H107 11.97 2.23 15.45; C110 9.39 -3.93 18.16; C111 10.13 -2.83 18.90; C112 11.39 -2.35 18.18; C113 11.14 -1.76 16.79; S114 10.05 -0.30 16.84; H115 9.03 -3.60 17.18; H116 10.04 -4.79 17.98; H117 8.52 -4.28 18.73; H118 10.42 -3.18 19.89; H119 9.46 -1.98 19.06; H120 11.91 -1.61 18.79; H121 12.08 -3.19 18.05; H122 10.67 -2.49 16.14; H123 12.09 -1.48 16.34; H124 11.29 0.93 16.58", "the surface after the step": "O65 10.76 1.80 13.43; O66 10.59 -0.79 13.90; Si71 10.29 0.71 14.53; O78 8.73 1.02 14.81; C110 13.60 -1.53 17.99; C111 13.69 -0.03 18.20; C112 13.99 0.76 16.93; C113 12.99 0.55 15.80; S114 11.28 0.96 16.35; H115 12.76 -1.80 17.35; H116 14.51 -1.92 17.52; H117 13.46 -2.05 18.94; H118 14.48 0.19 18.93; H119 12.76 0.34 18.64; H120 14.05 1.83 17.16; H121 14.97 0.46 16.54; H122 13.00 -0.48 15.46; H123 13.24 1.20 14.96"}}, {"sort": "scission of its S–H bond", "equation": "BuSH → SBu* + H*, by S–H scission, opening one of the face's Si–O bonds", "reacting_bonds": {"where_the_path's_search_began": "with the molecule's H brought to an O atom bonded to two Si, and its S to a Si atom bonded to four O, across the bond between those", "bonds_to_form": ["H124–O89", "S114–Si62"], "bonds_to_break": ["S114–H124", "O89–Si62"]}, "outcome": "One saddle was found on the path.", "values": [{"quantity": "barrier, from the bound molecule to the highest saddle", "eV": {"r²SCAN+rVV10": 1.46, "HSE06-D3(BJ)": 1.46, "optB88-vdW": 1.5, "rev-vdW-DF2": 1.45, "ωB97M-V": 1.61}, "agreement": "The slab's 5 methods with dispersion span 0.16 eV, or 11% of r²SCAN+rVV10's value."}, {"quantity": "energy of the highest saddle, from the reactants apart", "eV": {"r²SCAN+rVV10": 0.71, "HSE06-D3(BJ)": 0.58, "optB88-vdW": 0.53, "rev-vdW-DF2": 0.7, "ωB97M-V": 0.84}, "agreement": "The slab's 5 methods with dispersion agree on the sign, and span 0.31 eV, or 44% of r²SCAN+rVV10's value."}, {"quantity": "reaction energy with all the products on the surface, from the reactants apart", "eV": {"r²SCAN+rVV10": -0.4, "HSE06-D3(BJ)": -0.54, "optB88-vdW": -0.46, "rev-vdW-DF2": -0.23, "ωB97M-V": -0.43}, "agreement": "The slab's 5 methods with dispersion agree on the sign, and span 0.31 eV, or 78% of r²SCAN+rVV10's value."}], "states": [{"state": "the saddle", "is": "a saddle", "energy_eV": 0.71, "lengths_Å": {"H124–O89": 1.23, "S114–Si62": 2.34, "S114–H124": 1.61, "O89–Si62": 1.84}, "angles_deg": {"S114–H124–O89": 133, "Si62–O89–H124": 87, "H124–S114–Si62": 63, "O89–Si62–S114": 76}, "imaginary_wavenumber_per_cm": 959, "bonded_neighbours_Å": {"Si62": "O68 1.65, O56 1.65, O49 1.67, O89 1.84, S114 2.34", "O89": "H124 1.23, Si75 1.63, Si62 1.84", "S114": "H124 1.61, C113 1.83, Si62 2.34", "H124": "O89 1.23, S114 1.61"}, "bader_charges_e": {"Si62": 3.26, "O89": -1.56, "S114": -0.54, "H124": 0.45, "sum over the atoms from the gas": 0.01}, "gap_eV": {"r²SCAN+rVV10": 5.49, "HSE06-D3(BJ)": 6.28}, "dipole_e_Å": 0.16}, {"state": "the path's end", "is": "a minimum", "energy_eV": -0.4, "lengths_Å": {"H124–O89": 0.97, "S114–Si62": 2.1, "S114–H124": 3.62, "O89–Si62": 3.32}, "bonded_neighbours_Å": {"Si62": "O56 1.60, O68 1.61, O49 1.66, S114 2.10", "O89": "H124 0.97, Si75 1.61", "S114": "C113 1.84, Si62 2.10", "H124": "O89 0.97"}, "bader_charges_e": {"Si62": 3.23, "O89": -1.52, "S114": -0.78, "H124": 0.67, "sum over the atoms from the gas": -0.02}, "gap_eV": {"r²SCAN+rVV10": 5.02, "HSE06-D3(BJ)": 5.76}, "dipole_e_Å": -0.02}]}], "rates": {"about": "Rates are by transition-state theory, from each named method's energies on r²SCAN+rVV10's structures, with a value for each temperature. The spread is the range of the methods' logarithms. rev-vdW-DF2 and optB88-vdW are close kin, so their agreement shows little. Gases are ideal, with their translation, rigid rotation, symmetry number and spin. Calculated vibrations are r²SCAN+rVV10's harmonic ones, of the whole molecule and of the surface's light atoms that it engages. A small imaginary one counts as real, and any under 50 cm⁻¹ is raised to that. Estimated vibrations come from a rule of ours, which turns a gas's rigid motions into soft vibrations and is fitted to calculated ones, so their prefactors are only typical ones. On 919 calculated states, most of them outside that fit, it misses the free energy's thermal part by 12% on average (about 13-fold in a rate at 280 °C), and by far more with bulky ligands, so it's shifted to match a like calculated state where there is one. Every site is taken to cover 0.2 nm², to match the calculated one, to ignore its neighbours and to trap each molecule that strikes it while it's empty. Desorption follows from that by detailed balance. “At once” marks a constant over kT/h, about 10¹³ s⁻¹, where this theory fails and no spread is given. A reaction's rate is how fast an unreacted site is converted for good, if that were its only reaction. A product can fall back until its by-product leaves, or until a further step uses it up, which is assumed to take a second. Only the time that a site spends unreacted is counted, so a rate can exceed that step's. The rate includes the wait for a molecule, so it can't exceed the collisions, and methods that all reach that limit may still differ on the barrier. Tunnelling, other conformers and a weakly bound molecule's free gliding are left out, so the spread isn't the whole error. These are single steps on an ideal face, and not rates of growth.", "celsius": [150, 250, 350, 450], "gas_pressure_Pa": 10, "log10_collisions_with_a_site_per_second": [4.4, 4.4, 4.3, 4.3], "the_whole_molecule": {"vibrations": "calculated", "entropy_of_adsorption_J_per_mol_K_at_250_C_and_1_bar": -168, "desorption": {"log10_prefactor_per_second_at_250_C": 16.9, "arrhenius_activation_energy_eV_at_250_C": {"r²SCAN+rVV10": 0.64, "rev-vdW-DF2": 0.63, "optB88-vdW": 0.85, "HSE06-D3(BJ)": 0.76, "ωB97M-V": 0.65}, "log10_rate_constant_per_second": {"r²SCAN+rVV10": [9.3, 10.8, 11.7, 12.4], "rev-vdW-DF2": [9.4, 10.8, 11.8, 12.5], "optB88-vdW": [6.8, 8.8, 10.1, 11.0], "HSE06-D3(BJ)": [7.9, 9.6, 10.8, 11.6], "ωB97M-V": [9.1, 10.6, 11.6, 12.3], "spread": [2.6, 2.0, 1.7, 1.5]}}, "log10_share_of_sites_taken_if_it_did_not_react": {"r²SCAN+rVV10": [-4.8, -6.4, -7.4, -8.1], "rev-vdW-DF2": [-5.0, -6.5, -7.5, -8.2], "optB88-vdW": [-2.4, -4.4, -5.7, -6.7], "HSE06-D3(BJ)": [-3.4, -5.2, -6.4, -7.3], "ωB97M-V": [-4.7, -6.2, -7.3, -8.0], "spread": [2.6, 2.1, 1.8, 1.5]}}, "reactions": [{"equation": "OH* + BuSH → SBu* + H₂O", "vibrations": "calculated and estimated", "over_its_transition_state_from_the_bound_molecule": {"log10_prefactor_per_second_at_250_C": 11.5, "arrhenius_activation_energy_eV_at_250_C": {"r²SCAN+rVV10": 1.63, "rev-vdW-DF2": 1.61, "optB88-vdW": 1.73, "HSE06-D3(BJ)": 1.72, "ωB97M-V": 1.77}, "log10_rate_constant_per_second": {"r²SCAN+rVV10": [-7.9, -4.2, -1.7, 0.1], "rev-vdW-DF2": [-7.7, -4.0, -1.5, 0.3], "optB88-vdW": [-9.1, -5.2, -2.5, -0.6], "HSE06-D3(BJ)": [-9.0, -5.1, -2.4, -0.5], "ωB97M-V": [-9.6, -5.5, -2.8, -0.8], "spread": [1.9, 1.5, 1.3, 1.1]}}, "log10_reverse_rate_constant_per_second": {"r²SCAN+rVV10": [2.0, 4.1, 5.6, 6.6], "rev-vdW-DF2": [2.3, 4.4, 5.8, 6.8], "optB88-vdW": [1.5, 3.8, 5.3, 6.4], "HSE06-D3(BJ)": [1.1, 3.4, 5.0, 6.1], "ωB97M-V": [0.4, 2.8, 4.5, 5.7], "spread": [1.9, 1.6, 1.3, 1.1]}, "desorption_of_its_by_product": "at once", "log10_chance_that_a_colliding_molecule_reacts_before_it_leaves": {"r²SCAN+rVV10": [-17.2, -15.0, -13.4, -12.3], "rev-vdW-DF2": [-17.1, -14.9, -13.3, -12.2], "optB88-vdW": [-15.9, -13.9, -12.6, -11.5], "HSE06-D3(BJ)": [-16.8, -14.7, -13.2, -12.1], "ωB97M-V": [-18.7, -16.2, -14.4, -13.2], "spread": [2.8, 2.3, 1.8, 1.7]}, "log10_rate_per_site_per_second_if_it_were_the_only_reaction": {"r²SCAN+rVV10": [-12.8, -10.6, -9.1, -8.0], "rev-vdW-DF2": [-12.6, -10.5, -9.0, -7.9], "optB88-vdW": [-11.5, -9.5, -8.2, -7.2], "HSE06-D3(BJ)": [-12.4, -10.3, -8.8, -7.8], "ωB97M-V": [-14.2, -11.8, -10.1, -8.8], "spread": [2.7, 2.3, 1.9, 1.6]}}, {"equation": "BuSH → SBu* + H*, by S–H scission, opening one of the face's Si–O bonds", "note": "By r²SCAN+rVV10 at 150 °C its product mostly falls back, so its rate rests on the assumed further step, and would be higher if that is quicker.", "vibrations": "calculated", "over_its_transition_state_from_the_bound_molecule": {"log10_prefactor_per_second_at_250_C": 11.6, "arrhenius_activation_energy_eV_at_250_C": {"r²SCAN+rVV10": 1.39, "rev-vdW-DF2": 1.37, "optB88-vdW": 1.42, "HSE06-D3(BJ)": 1.38, "ωB97M-V": 1.54}, "log10_rate_constant_per_second": {"r²SCAN+rVV10": [-4.9, -1.7, 0.4, 2.0], "rev-vdW-DF2": [-4.7, -1.6, 0.5, 2.1], "optB88-vdW": [-5.3, -2.1, 0.1, 1.7], "HSE06-D3(BJ)": [-4.9, -1.7, 0.4, 2.0], "ωB97M-V": [-6.7, -3.2, -0.8, 0.9], "spread": [2.0, 1.6, 1.3, 1.2]}}, "log10_reverse_rate_constant_per_second": {"r²SCAN+rVV10": [1.1, 3.3, 4.9, 6.0], "rev-vdW-DF2": [3.2, 5.1, 6.3, 7.2], "optB88-vdW": [2.5, 4.5, 5.8, 6.8], "HSE06-D3(BJ)": [0.9, 3.2, 4.8, 5.9], "ωB97M-V": [-0.8, 1.8, 3.6, 4.9], "spread": [4.0, 3.3, 2.7, 2.3]}, "log10_rate_of_first_reaching_its_product_per_site_per_second": {"r²SCAN+rVV10": [-9.7, -8.1, -7.0, -6.1], "rev-vdW-DF2": [-9.7, -8.1, -6.9, -6.1], "optB88-vdW": [-7.7, -6.4, -5.6, -4.9], "HSE06-D3(BJ)": [-8.3, -6.9, -6.0, -5.3], "ωB97M-V": [-11.4, -9.4, -8.1, -7.1], "spread": [3.7, 3.0, 2.5, 2.2]}, "log10_rate_per_site_per_second_if_it_were_the_only_reaction": {"r²SCAN+rVV10": [-10.9, -11.4, -11.8, -12.1], "rev-vdW-DF2": [-12.9, -13.1, -13.3, -13.3], "optB88-vdW": [-10.2, -10.9, -11.4, -11.7], "HSE06-D3(BJ)": [-9.3, -10.2, -10.8, -11.2], "ωB97M-V": [-11.4, -11.2, -11.7, -12.0], "spread": [3.6, 2.9, 2.5, 2.1]}}]}, "run_times": ["placing of the adsorbate's starts, by geometry alone: 4 s on 4 vCPUs (AMD EPYC).", "relaxations with a learned potential, and not DFT, 2 runs (124 atoms): 2 to 38 s each on one shared H100.", "anneals by molecular dynamics, and relaxations with a learned potential, and not DFT, 3 runs (121 to 124 atoms): 37 to 78 s each on one shared H100.", "search for poses with the learned potential PET-MAD-S 1.6.0 and D3 (124 atoms): 1,443 s on 16 vCPUs (AMD EPYC).", "r²SCAN+rVV10 relaxation, with the learned potential PET-MAD choosing the steps, 15 runs (109 to 124 atoms): 40 to 94 s each on 16 vCPUs (AMD EPYC).", "r²SCAN+rVV10 single point, with a search for lower electronic states, 16 runs (109 to 124 atoms): 46 to 151 s each on 16 vCPUs (AMD EPYC, Intel Xeon).", "r²SCAN+rVV10 relaxation of a molecule in the DFT code, with the learned potential PET-MAD choosing the steps, 2 runs (3 to 15 atoms): 21 to 25 s each on 8 vCPUs (AMD EPYC).", "r²SCAN+rVV10 single point of a molecule in the DFT code, with a search for lower electronic states, 2 runs (3 to 15 atoms): 19 to 36 s each on 8 vCPUs (AMD EPYC).", "search for the step's paths with the learned potential PET-MAD and D3(BJ), 2 runs (124 atoms): 1,571 to 3,787 s each on 16 vCPUs (AMD EPYC).", "first guesses at the step's saddles with the learned potential PET-MAD and D3(BJ), 2 runs (124 atoms): 333 to 387 s each on 16 vCPUs (Intel Xeon).", "searches for saddles and their ends with a learned potential, and not DFT, 6 runs (124 atoms): 37 to 216 s each on one shared H100.", "turning groups about their bonds, with no energies, 2 runs: 2 s each on 4 vCPUs (AMD EPYC).", "checks of the proposed structures with the learned potential PET-MAD and D3(BJ), 2 runs (124 atoms): 119 to 140 s each on 8 vCPUs (AMD EPYC).", "r²SCAN+rVV10 search for saddles and their ends in the DFT code, with the learned potential PET-MAD choosing the steps, 2 runs (124 atoms): 832 to 845 s each on 16 vCPUs (AMD EPYC).", "rev-vdW-DF2 single point of a molecule in the DFT code, with a search for lower electronic states, 2 runs (3 to 15 atoms): 18 to 19 s each on 8 vCPUs (AMD EPYC, Intel Xeon).", "optB88-vdW single point of a molecule in the DFT code, with a search for lower electronic states, 2 runs (3 to 15 atoms): 17 to 18 s each on 8 vCPUs (AMD EPYC, Intel Xeon).", "HSE06-D3(BJ) single point of a molecule in the DFT code, with a search for lower electronic states, 2 runs (3 to 15 atoms): 14 to 21 s each on 8 vCPUs (AMD EPYC).", "ωB97M-V single point of a molecule in the DFT code, with a search for lower electronic states, 2 runs (3 to 15 atoms): 41 to 61 s each on 8 vCPUs (AMD EPYC).", "rev-vdW-DF2 single point, with a search for lower electronic states, 2 runs (109 to 124 atoms): 34 to 50 s each on 16 vCPUs (AMD EPYC).", "optB88-vdW single point, with a search for lower electronic states, 2 runs (109 to 124 atoms): 39 to 43 s each on 16 vCPUs (AMD EPYC).", "HSE06-D3(BJ) single point, with a search for lower electronic states, 2 runs (109 to 124 atoms): 16 s each on one H200.", "ωB97M-V single point, with a search for lower electronic states, 2 runs (109 to 124 atoms): 32 s each on one H200.", "rev-vdW-DF2 single points on 3 structures in the DFT code, with a search for lower electronic states (124 atoms): 163 s on 16 vCPUs (AMD EPYC).", "optB88-vdW single points on 3 structures in the DFT code, with a search for lower electronic states (124 atoms): 172 s on 16 vCPUs (AMD EPYC).", "HSE06-D3(BJ) single points on 3 structures in the DFT code, with a search for lower electronic states (124 atoms): 46 s on one H200.", "ωB97M-V single points on 3 structures in the DFT code, with a search for lower electronic states (124 atoms): 80 s on one H200.", "rev-vdW-DF2 single points on 4 structures in the DFT code, with a search for lower electronic states (124 atoms): 214 s on 16 vCPUs (AMD EPYC).", "optB88-vdW single points on 4 structures in the DFT code, with a search for lower electronic states (124 atoms): 213 s on 16 vCPUs (AMD EPYC).", "HSE06-D3(BJ) single points on 4 structures in the DFT code, with a search for lower electronic states (124 atoms): 61 s on one H200.", "ωB97M-V single points on 4 structures in the DFT code, with a search for lower electronic states (124 atoms): 115 s on one H200.", "r²SCAN+rVV10 force constants by finite differences in the DFT code, 11 runs (109 to 124 atoms): 134 to 1,020 s each on 16 vCPUs (AMD EPYC, Intel Xeon).", "r²SCAN+rVV10 force constants by finite differences in the DFT code (15 atoms): 478 s on 8 vCPUs (AMD EPYC)."]}